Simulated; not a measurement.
{"formula": "C2H12GaN2O11P3", "space_group": "Cc", "property": "orbital make-up of the electronic states", "method": {"name": "r²SCAN+rVV10, with Löwdin's projections of the states", "program": "our DFT code", "known_error": "In our tests on 61 crystals, our DFT code and VASP agreed within 0.05 eV on a centre and 1 point on a share nine times in ten, but another choice of orbitals often changes a share by 10 to 60% of itself, and typically moves a centre by 0.1 eV, or by 0.3 for an early metal's d and 0.7 for a metal's p."}, "notes": ["Our DFT code projects the states on free atoms' orbitals, made orthogonal by Löwdin's method, and our own script averages over energy, so counts and shares are approximate.", "A shell's centre is the mean energy of the middle 80% of its filled states, over all its element's atoms, and its marks are the means around their 10% and 90% points. Its count includes its share of the bonds, so a formally empty shell has one too.", "What a shell has below the lowest energy that is counted, as in the 2s bands of N, O and F, is left out, so its count can be short.", "Energies are from the valence-band top, and states are counted down to −12 eV, or −17 for Ga 4s. A shell may have gaps between its marks, so its centre is a mean and needn't be a level. Weight in a distant band can pull a mark far out, and the centre too.", "The shares of the highest filled and the lowest empty state are means over any states that are degenerate with them. Those within 0.3 eV can differ, since a flatter band nearby can outweigh that state.", "The remaining notes are on the crystal's structure and ground state.", "The gap in r²SCAN+rVV10 is typically 20 to 30% too narrow, by our tests."], "caution": "Some of these results are doubtful; see the notes after them.", "structure": {"cell": {"a": 8.516, "b": 14.814, "c": 9.289, "beta": 107.51}, "sites": [["N", "4a", 0, 0.1635, 0], ["N", "4a", 0.1736, 0.253, 0.7047], ["H", "4a", 0.0263, 0.1991, 0.3648], ["H", "4a", 0.0233, 0.2114, 0.0857], ["H", "4a", 0.0855, 0.1125, 0.0364], ["H", "4a", 0.1208, 0.3154, 0.6739], ["H", "4a", 0.113, 0.2064, 0.6242], ["H", "4a", 0.1459, 0.0238, 0.3104], ["H", "4a", 0.2198, 0.284, 0.9341], ["H", "4a", 0.2553, 0.1692, 0.8942], ["H", "4a", 0.2933, 0.2563, 0.7011], ["H", "4a", 0.3853, 0.3631, 0.4906], ["H", "4a", 0.4193, 0.2383, 0.332], ["H", "4a", 0.4492, 0.348, 0.2668], ["Ga", "4a", 0.1699, 0.4907, 0.5605], ["C", "4a", 0.1732, 0.2271, 0.8589], ["C", "4a", 0.4997, 0.2976, 0.3538], ["P", "4a", 0.0737, 0.3663, 0.275], ["P", "4a", 0.4128, 0.0347, 0.2385], ["P", "4a", 0.436, 0.4389, 0.8865], ["O", "4a", 0.0175, 0.2696, 0.2386], ["O", "4a", 0.032, 0.4414, 0.8922], ["O", "4a", 0.0788, -0.002, 0.3767], ["O", "4a", 0.1605, 0.3768, 0.4442], ["O", "4a", 0.1805, 0.4017, 0.1828], ["O", "4a", 0.2395, 0.0659, 0.2155], ["O", "4a", 0.3161, 0.4221, 0.7312], ["O", "4a", 0.3691, 0.4759, 1.0071], ["O", "4a", 0.4067, 0.0757, 0.7333], ["O", "4a", 0.4809, 0.0643, 0.1114], ["O", "4a", 0.5145, 0.3436, 0.9457]], "relaxed_in": "r²SCAN+rVV10", "starting_structure": "a measured one from the Crystallography Open Database"}, "values": {"filled_shells": {"N 2p": {"electrons_per_atom": 3.9, "centre_eV": -6.91, "lower_mark_eV": -8.9, "upper_mark_eV": -3.6}, "H 1s": {"electrons_per_atom": 0.5, "centre_eV": -6.19, "lower_mark_eV": -9.5, "upper_mark_eV": -2.8}, "Ga 4s": {"electrons_per_atom": 0.5, "centre_eV": -7.47, "lower_mark_eV": -9.4, "upper_mark_eV": -3.8}, "Ga 4p": {"electrons_per_atom": 0.8, "centre_eV": -5.26, "lower_mark_eV": -7.6, "upper_mark_eV": -2.3}, "C 2p": {"electrons_per_atom": 2.9, "centre_eV": -4.98, "lower_mark_eV": -8.5, "upper_mark_eV": -2.7}, "P 3p": {"electrons_per_atom": 1.1, "centre_eV": -5.29, "lower_mark_eV": -8.4, "upper_mark_eV": -2.4}, "O 2p": {"electrons_per_atom": 5.0, "centre_eV": -2.91, "lower_mark_eV": -7.1, "upper_mark_eV": -0.7}}, "shares_within_0.3_eV_of_the_valence_band_top_percent": {"O 2p": 98, "N 2p": 1, "the rest": 1}, "shares_within_0.3_eV_of_the_conduction_band_bottom_percent": {"Ga 4s": 22, "H 1s": 21, "O 2p": 5, "C 2p": 3, "P 3p": 2, "Ga 4p": 1, "N 2p": 1, "the rest": 45}, "shares_of_the_highest_filled_state_percent": {"O 2p": 97, "N 2p": 1, "the rest": 1}, "shares_of_the_lowest_empty_state_percent": {"Ga 4s": 22, "H 1s": 22, "O 2p": 4, "C 2p": 2, "N 2p": 2, "P 3p": 2, "the rest": 46}}, "ground_state": {"method": "r²SCAN+rVV10", "program": "our DFT code", "energy_above_hull_meV_per_atom": 28, "magnetic_order": "none"}, "notes_on_the_results": {"notes": ["The rest of the states lies in shells that aren't named, such as most elements' outer s, or in no orbital, as between the atoms. At the conduction-band bottom it is so large that the named shells are a poor description."]}, "run_times": {"this_property": ["Our DFT code, r²SCAN+rVV10 single point with density of states (62 atoms, 48 k-points, 448-point k-mesh for the density of states): 4.4 min on 16 vCPUs (AMD EPYC)."]}}